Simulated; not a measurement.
{"formula": "TaGa2Al", "space_group": "I-4m2", "property": "plasma frequency and Fermi velocity", "method": {"name": "r²SCAN", "program": "The DFT code and BoltzTraP2 26.3.1", "known_error": "In our tests on 28 metals, its plasma frequencies missed the measured ones by 13% in the median and were mostly too high, most of all in the magnets Fe and FeSn, at 1.7 and 2.6 times the measured."}, "notes": ["BoltzTraP2 interpolated the bands from 5252 irreducible k-points. The sums over the Fermi surface are at 300 K, without spin–orbit coupling. The plasma frequency is Drude's, unscreened. All electrons are taken to have one mean free path λ, which isn't calculated. Correlations that make electrons heavier are left out."], "values": {"plasma_frequency_eV": 2.16, "rms_fermi_velocity_1e5_m_per_s": 4.3, "resistivity_times_mean_free_path_1e-16_ohm_m2": 56.9, "lowest_plasma_frequency_eV": 1.88, "highest_plasma_frequency_eV": 2.28, "resistivity_times_mean_free_path_along_best_axis_1e-16_ohm_m2": 55.1, "resistivity_times_mean_free_path_along_worst_axis_1e-16_ohm_m2": 61.0}, "structure": {"cell": {"a": 3.792, "c": 8.642}, "sites": [["Ta", "2a", 0, 0, 0], ["Ga", "2b", 0, 0, 0.5], ["Ga", "2c", 0, 0.5, 0.25], ["Al", "2d", 0, 0.5, 0.75]], "relaxed_in": "r²SCAN", "starting_structure": "a calculated one from the Alexandria database"}, "ground_state": {"method": "r²SCAN", "program": "dft", "energy_above_hull_meV_per_atom": 0, "magnetic_order": "none"}, "notes_on_the_results": {"notes": ["The plasma frequency is 2.28 eV in the ab plane and 1.88 along c, with a root mean square of 2.16. On their own k-mesh, these sums have 0.15 states per eV and atom at the Fermi level.", "The resistivity times λ is 55.1 × 10⁻¹⁶ Ω m² in the ab plane and 61.0 along c, with a harmonic mean of 56.9."]}, "run_times": {"this_property": ["r²SCAN single point with band energies, 7 runs (4 atoms, 864 k-points): from 10 s (bands at 114 k-points) to 19 s (bands at 725 k-points) on 4 vCPUs (AMD EPYC), summing to 1.8 min.", "r²SCAN single point with band energies, 3 runs (4 atoms, 864 k-points): from 14 s (bands at 1,881 k-points) to 19 s (bands at 2,626 k-points) on 16 vCPUs (AMD EPYC), summing to 48 s.", "BoltzTraP2, band interpolation and Boltzmann transport, 4 runs (4 atoms, 2 bands): from 5 s (301 irreducible k-points) to 22 s (1,881 irreducible k-points) on 4 vCPUs (AMD EPYC), summing to 40 s.", "BoltzTraP2, band interpolation and Boltzmann transport (4 atoms, 2 bands, 5,252 irreducible k-points): 2.9 min on 32 vCPUs (AMD EPYC).", "Together these used 1.9 vCPU-hours."]}}